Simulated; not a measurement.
{"formula": "Cs2IrF6", "space_group": "P-3m1", "property": "band gap", "method": {"name": "HSE06, without phonons or spin–orbit coupling", "program": "The DFT code (and the DFT code for the ground state's spin–orbit coupling)", "known_error": "In our one test on a magnet of a 4d or 5d metal HSE06's gap was about 2 eV wider than the measured one, and in 44 magnetic insulators of 3d metals it missed by 0.7 eV on average."}, "notes": ["Whether the gap is direct is judged in the zone of the magnetic cell, which is twice as large as the crystal's primitive cell and folds its bands.", "Spin–orbit coupling, which is left out, may change this gap.", "An atomic sphere holds only a third to three quarters of a 4d or 5d ion's spin.", "The remaining notes are on the crystal's structure and ground state.", "The magnetic orders were compared without spin–orbit coupling, which is strong on Ir, and can change which is lowest.", "r²SCAN can choose the wrong magnetic order, or give one to a crystal that really has none."], "caution": "The crystal's structure or ground state is in some doubt; see the notes after the results.", "values": {"band_gap_eV": 2.19, "gap_type": "indirect", "least_direct_gap_eV": 2.23, "band_gap_with_spin_orbit_eV": null, "sizes_of_the_largest_moments_within_atomic_spheres_μB": {"Ir": 0.55}}, "structure": {"cell": {"a": 6.237, "c": 4.991}, "sites": [["Cs", "2d", "1/3", "2/3", 0.2925], ["Ir", "1a", 0, 0, 0], ["F", "6i", 0.1504, 0.8496, 0.7835]], "relaxed_in": "r²SCAN", "starting_structure": "a measured one from the Crystallography Open Database"}, "ground_state": {"method": "r²SCAN", "program": "The DFT code, and the DFT code for spin–orbit coupling, in r²SCAN's locally collinear form", "energy_above_hull_meV_per_atom": 0, "band_gap_eV": 0.6, "band_gap_with_spin_orbit_eV": 0.83, "magnetic_order": "antiferromagnetic", "kind_of_order_is_decided_in_this_method": false}, "notes_on_the_results": {"notes": ["HSE06 with spin–orbit coupling isn't set up here for magnets. The change that the coupling makes in r²SCAN would leave a gap of 2.42 eV, but what it does to this partly filled shell there needn't hold in HSE06.", "The remaining notes are on the crystal's structure and ground state.", "The magnetic order is undecided, since the lowest states are too close to rank with confidence.", "The gap depends on the order: in r²SCAN and on the same k-points, another state, with a net moment of 1.0 μB per formula unit, has a gap that is 0.06 eV narrower.", "Spin–orbit coupling takes the ground state's largest spin moment from 0.53 to 0.05 μB.", "The two runs' gaps are 0.86 eV with the coupling and 0.63 eV without it, and the gap that is given adds that change to the ground state's own.", "With spin–orbit coupling, Ir's spin density can point many ways within each atom, and r²SCAN has no unique form for that. The run with it takes the locally collinear form, which follows the spin's direction at each point. The gap and Ir's spin can depend strongly on that choice, and on the code. The projected form, which is the DFT code's default and takes only the spin along one axis, tends to give narrower gaps, and the multicollinear form wider ones. None is known to be the most accurate."]}, "run_times": {"this_property": ["HSE06 single point with band energies (18 atoms, 36 k-points, bands at 4 k-points, spin-polarised): 60 s on 16 vCPUs (AMD EPYC)."]}}